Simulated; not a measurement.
{"formula": "Ba3Si6O12N2", "space_group": "P-3", "property": "large polarons", "method": {"name": "r²SCAN, by Fröhlich's model and Feynman's solution of it, from the band masses, the Born charges and the vibrations at Γ", "program": "dft", "known_error": "In our tests on six simple semiconductors and halides, the electrons' coupling lay within 20% of the value that follows from measurements in five (listed by Devreese, arXiv:cond-mat/0004497) and was half of it in CuCl (whose measured phonon we took from memory), and holes, edges of d or f bands and compounds of Pb, Bi or Po weren't tested."}, "notes": ["Masses are in electron masses, at the polar phonons' energy from each band edge, and α is the Fröhlich coupling. The model leaves out short-range forces, which can trap a carrier whatever its α.", "The remaining notes are on the crystal's structure and ground state.", "The gap in r²SCAN is typically 20 to 30% too narrow, by our tests."], "structure": {"cell": {"a": 7.521, "c": 6.487}, "sites": [["Ba", "1a", 0, 0, 0], ["Ba", "2d", "1/3", "2/3", 0.102], ["Si", "6g", 0.1713, 0.4068, 0.6103], ["O", "6g", 0.0154, 0.3178, 0.4101], ["O", "6g", 0.0615, 0.3607, 0.8284], ["N", "2d", "1/3", "2/3", 0.5648]], "relaxed_in": "r²SCAN", "starting_structure": "a calculated one from the Materials Project"}, "values": {"electron_frohlich_coupling": 3.14, "electron_polaron_binding_meV": 155, "electron_polaron_mass_m_e": 1.0, "hole_frohlich_coupling": 6.34, "hole_polaron_binding_meV": null, "hole_polaron_mass_m_e": null, "mean_longitudinal_polar_phonon_meV": 47}, "ground_state": {"method": "r²SCAN", "program": "dft", "energy_above_hull_meV_per_atom": 0, "magnetic_order": "none"}, "notes_on_the_results": {"notes": ["ε∞ is 2.97 and ε₀ is 9.81, and 1/ε∞ − 1/ε₀, as a mean over directions, is 0.234. The longitudinal polar modes that screen most lie between 15 and 136 meV. One mean stands for them only roughly.", "Electrons, at Γ: the conductivity mass is 0.51, and α uses ⟨√m⟩² = 0.52. Summed over the polar modes, α is 3.14, and with a mean phonon of 47 meV the length √(ħ/2mω) is 12.5 Å. The polaron is bound by 155 meV, and its mass is 1.0.", "Holes, at A: the conductivity mass is 2.1, and α uses ⟨√m⟩² = 2.1. Summed over the polar modes, α is 6.34, and with a mean phonon of 47 meV the length √(ħ/2mω) is 6.2 Å. The polaron is bound by 339 meV, and its mass is 19. The polaron's binding and mass count as no value, since so strongly coupled a carrier may well trap itself and hop, which a large polaron's model doesn't describe. Another valley, 0.05 eV further from the gap, is left out."]}, "run_times": {"this_property": ["r²SCAN DFPT Γ-point phonons, permittivity and Born charges with their ground state (23 atoms, 36 k-points): 6.2 min on 16 vCPUs (Intel Xeon).", "r²SCAN single point with band energies, 2 runs (23 atoms, 36 k-points, bands at 77 k-points): 9 to 12 s each on 16 vCPUs.", "r²SCAN single point with band energies, 3 runs (23 atoms, 36 k-points, bands at 7 k-points): 7 to 10 s each on 4 vCPUs, summing to 25 s.", "Together these used 1.8 vCPU-hours."]}}